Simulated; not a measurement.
{"formula": "Ta4NbSn2", "space_group": "R-3m", "property": "electric field gradients and quadrupole couplings", "method": {"name": "r²SCAN", "program": "dft", "known_error": "In our tests on 74 crystals, 83 quadrupole couplings of various elements lay typically 10% from the measured ones, and within 25% four times in five, though small ones can be far off."}, "notes": ["The gradients are for atoms at rest. Vzz is the tensor's principal value of largest size. A coupling is the size of eQVzz/h, for the isotope's tabulated quadrupole moment Q (Stone, IAEA, INDC(NDS)-0833, 2021). A site's number counts its element's sites in the structure's order.", "Spin–orbit coupling is left out, which can move the gradients at and beside Ta and Sn. In our tests it moved some heavy elements' by next to nothing, and Bi's in Bi₂Se₃ by over half."], "caution": "Some of these results are doubtful; see the notes after them.", "values": {"sites": {"Ta1": {"Vzz_1e21_V_per_m2": 7.34, "asymmetry": 0.0, "isotope": "181Ta", "quadrupole_coupling_size_MHz": 563, "highest_NQR_line_MHz": 121}, "Ta2": {"Vzz_1e21_V_per_m2": 13.7, "asymmetry": 0.0, "isotope": "181Ta", "quadrupole_coupling_size_MHz": 1050, "highest_NQR_line_MHz": 225}, "Nb": {"Vzz_1e21_V_per_m2": -10.2, "asymmetry": 0.0, "Vzz_axis": "along c (towards a neighbouring Ta)", "isotope": "93Nb", "quadrupole_coupling_size_MHz": 79.0, "highest_NQR_line_MHz": 13.2}, "Sn": {"Vzz_1e21_V_per_m2": 1.51, "asymmetry": 0.0}}}, "structure": {"cell": {"a": 4.769, "c": 20.075}, "sites": [["Ta", "6c", 0, 0, 0.1352], ["Ta", "6c", 0, 0, 0.4301], ["Nb", "3a", 0, 0, 0], ["Sn", "6c", 0, 0, 0.2782]], "relaxed_in": "r²SCAN", "starting_structure": "a calculated one from the Alexandria database"}, "ground_state": {"method": "r²SCAN", "program": "dft", "energy_above_hull_meV_per_atom": 87, "magnetic_order": "none"}, "notes_on_the_results": {"notes": ["By Löwdin's projections, Nb's d orbitals hold 4.52 electrons, and dxy + dx²−y² − (dxz + dyz)/2 − dz² is −0.42, with z along the axis of Vzz. These counts move charge from anions to cations, so they compare only between sites with like neighbours, and to about 0.03 electron. A positive imbalance makes Vzz more positive, but uneven p orbitals, which aren't counted, often outweigh it.", "At Ta1, Ta2 and Sn, a coarser mesh of k-points may change the gradient by up to a quarter, or by 0.04 × 10²¹ V/m² where it is small."]}, "run_times": {"this_property": ["r²SCAN single point with electric field gradients (7 atoms, 3,136 k-points): 13 s on 16 vCPUs (AMD EPYC).", "r²SCAN single point with electric field gradients (7 atoms, 1,568 k-points): 20 s on 4 vCPUs (AMD EPYC).", "r²SCAN single point (7 atoms, 864 k-points): 20 s on 4 vCPUs (AMD EPYC).", "Together these used 6.1 vCPU-minutes."]}}